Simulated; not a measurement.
{"series": "Scattering at the faces of NiAl (CsCl type), with one adsorbed O in the cell", "what_changes": "the face", "about": "These values are gathered from the members' own records, and the series may have further members that aren't given here. A pair of members is compared in the methods that have both. The methods disagree on it if two put it in opposite orders, each by more than any stated margin, and it's otherwise too close to tell if one is within that margin. Signs are counted likewise. A percentage is null where the mean size is within the margin. Agreement between methods doesn't show that they're right.", "quantities": [{"quantity": "the defect's cross-section, in Å²", "methods_and_checks": ["Plane-wave PAW DFT in the DFT code gave the probabilities with which the face reflects each Bloch state at the Fermi level of a half-infinite crystal into each other one. Boltzmann's equation then gave what that costs a current along the face, with the crystal's own band velocities and one mean free path for all states. Nothing is fitted. Structures were relaxed in r²SCAN (with rVV10 under a sheet), in cells about 1 nm wide, but for steps and ordered layers. A learned potential first relaxed any defects and roughness, and annealed or melted any cover that was laid at random, which may have ordered. All methods share those structures. Faces and their endings were chosen by their geometry, and not by their energies. drift_lost is 0 for a face that keeps every electron's velocity along it, and 1 for a diffuse one, and it passes 1 where electrons are turned back. One minus it is the specularity that gives a thick film the same resistivity under Fuchs' boundary condition on this crystal's own Fermi surface. That isn't the one that the free-electron formula would fit, nor the share that keeps its wavevector. The added resistivity times the thickness is for one such face on a film that is much thicker than the mean free path, and doesn't depend on that path. Both are means over the current's directions in the face, unless one is named. A point defect's cross-section is the rise in drift_lost over the flat bare face's, times the area for each defect. The atoms are frozen. Left out are roughness on scales beyond the cell, any conduction by surface states or by a covering layer itself, collisions while an electron lingers at the face, and a thin film's own quantised bands. This method missed its lab check. The main method differed from 14 measured rises in resistivity of thin single-crystal films, of 6 elemental metals, by a factor of 1.8 on average (all too low), with a guessed roughness or cover and the other face diffuse. In the one magnet it was over fourfold too low. It differed from 12 measured effects of covering or roughening a face by a factor of 2.0 on average, and on differences between one metal's covers did hardly better than predicting none. Nearly all of those measurements are from one laboratory. No compound has a firm check. Earlier calculations of scattering at faces missed too. For adsorbates in eight small cells, a cutoff of 570 eV, a thicker slab and a denser self-consistent mesh each moved drift_lost by at most 1.5%, four times the summed k-points by at most 3% (but one bare face's by 7%), and a deeper and finer relaxation by at most 6%. Cells 1.5 times as wide moved it by at most 3% for four rough faces and by +13% for an oxidised one, and raised four lone adsorbates' cross-sections by 0 to 23%. A smearing of 0.2 eV can itself change a face's reflections. Quantum wave packets, in tight-binding models fitted to DFT, were run on wide unrelaxed films 4 to 10 nm thick, with a lifetime of 15 fs. Their rise over the bulk's resistivity was the following multiple of this model's for the same finite film: 1.07 to 1.4 for rough Cu(111) and Cu(100), 1.4 to 1.6 for rough Rh(111), 1.6 to 2.4 for rough Mo(100), 0.8 to 0.9 for flat Cu(111), 1.2 to 1.3 for flat Rh(111), and 1.6 to 1.9 for flat Mo(100). On flat Cu(100) they gave a rise of 2 to 4%, where this model gives under 0.5%."], "members": [{"member": "NiAl(100), ending in Al", "note": "It has one in each 131 Å².", "r²SCAN": 28.0, "PBEsol": 27.7, "LAK": 30.1}, {"member": "NiAl(110)", "note": "It has one in each 93 Å².", "r²SCAN": 27.8, "PBEsol": 28.1, "LAK": 27.0}, {"member": "NiAl(111), ending in Al", "note": "It has one in each 128 Å².", "r²SCAN": 2.9, "PBEsol": 3.1, "LAK": 3.0}], "agreement": {"margin": 1.5, "all methods": {"on_each_member's_sign": {"agree": 3, "disagree": 0}, "on_each_pair's_order": {"agree": 2, "disagree": 0, "too_close_to_tell": 1}}, "PBEsol against r²SCAN": {"on_each_member's_sign": {"agree": 3, "disagree": 0}, "on_each_pair's_order": {"agree": 2, "disagree": 0, "too_close_to_tell": 1}, "mean_difference": 0.0667, "mean_absolute_difference_as_percent_of_the_mean_size": 1.4, "mean_absolute_difference_in_changes_between_members_as_percent_of_their_mean_size": 2.4}, "LAK against r²SCAN": {"on_each_member's_sign": {"agree": 3, "disagree": 0}, "on_each_pair's_order": {"agree": 2, "disagree": 0, "too_close_to_tell": 1}, "mean_difference": 0.467, "mean_absolute_difference_as_percent_of_the_mean_size": 5.1, "mean_absolute_difference_in_changes_between_members_as_percent_of_their_mean_size": 11.6}}}, {"quantity": "the rise in resistivity times thickness for one defect on each nm², in µΩ cm nm", "methods_and_checks": ["Plane-wave PAW DFT in the DFT code gave the probabilities with which the face reflects each Bloch state at the Fermi level of a half-infinite crystal into each other one. Boltzmann's equation then gave what that costs a current along the face, with the crystal's own band velocities and one mean free path for all states. Nothing is fitted. Structures were relaxed in r²SCAN (with rVV10 under a sheet), in cells about 1 nm wide, but for steps and ordered layers. A learned potential first relaxed any defects and roughness, and annealed or melted any cover that was laid at random, which may have ordered. All methods share those structures. Faces and their endings were chosen by their geometry, and not by their energies. drift_lost is 0 for a face that keeps every electron's velocity along it, and 1 for a diffuse one, and it passes 1 where electrons are turned back. One minus it is the specularity that gives a thick film the same resistivity under Fuchs' boundary condition on this crystal's own Fermi surface. That isn't the one that the free-electron formula would fit, nor the share that keeps its wavevector. The added resistivity times the thickness is for one such face on a film that is much thicker than the mean free path, and doesn't depend on that path. Both are means over the current's directions in the face, unless one is named. A point defect's cross-section is the rise in drift_lost over the flat bare face's, times the area for each defect. The atoms are frozen. Left out are roughness on scales beyond the cell, any conduction by surface states or by a covering layer itself, collisions while an electron lingers at the face, and a thin film's own quantised bands. This method missed its lab check. The main method differed from 14 measured rises in resistivity of thin single-crystal films, of 6 elemental metals, by a factor of 1.8 on average (all too low), with a guessed roughness or cover and the other face diffuse. In the one magnet it was over fourfold too low. It differed from 12 measured effects of covering or roughening a face by a factor of 2.0 on average, and on differences between one metal's covers did hardly better than predicting none. Nearly all of those measurements are from one laboratory. No compound has a firm check. Earlier calculations of scattering at faces missed too. For adsorbates in eight small cells, a cutoff of 570 eV, a thicker slab and a denser self-consistent mesh each moved drift_lost by at most 1.5%, four times the summed k-points by at most 3% (but one bare face's by 7%), and a deeper and finer relaxation by at most 6%. Cells 1.5 times as wide moved it by at most 3% for four rough faces and by +13% for an oxidised one, and raised four lone adsorbates' cross-sections by 0 to 23%. A smearing of 0.2 eV can itself change a face's reflections. Quantum wave packets, in tight-binding models fitted to DFT, were run on wide unrelaxed films 4 to 10 nm thick, with a lifetime of 15 fs. Their rise over the bulk's resistivity was the following multiple of this model's for the same finite film: 1.07 to 1.4 for rough Cu(111) and Cu(100), 1.4 to 1.6 for rough Rh(111), 1.6 to 2.4 for rough Mo(100), 0.8 to 0.9 for flat Cu(111), 1.2 to 1.3 for flat Rh(111), and 1.6 to 1.9 for flat Mo(100). On flat Cu(100) they gave a rise of 2 to 4%, where this model gives under 0.5%."], "members": [{"member": "NiAl(100), ending in Al", "note": "It has one in each 131 Å².", "r²SCAN": 3.18, "PBEsol": 3.18, "LAK": 3.4}, {"member": "NiAl(110)", "note": "It has one in each 93 Å².", "r²SCAN": 3.85, "PBEsol": 3.87, "LAK": 3.76}, {"member": "NiAl(111), ending in Al", "note": "It has one in each 128 Å².", "r²SCAN": 0.46, "PBEsol": 0.48, "LAK": 0.48}], "agreement": {"margin": 0.2, "all methods": {"on_each_member's_sign": {"agree": 3, "disagree": 0}, "on_each_pair's_order": {"agree": 3, "disagree": 0}}, "PBEsol against r²SCAN": {"on_each_member's_sign": {"agree": 3, "disagree": 0}, "on_each_pair's_order": {"agree": 3, "disagree": 0}, "mean_difference": 0.0133, "mean_absolute_difference_as_percent_of_the_mean_size": 0.5, "mean_absolute_difference_in_changes_between_members_as_percent_of_their_mean_size": 0.6}, "LAK against r²SCAN": {"on_each_member's_sign": {"agree": 3, "disagree": 0}, "on_each_pair's_order": {"agree": 3, "disagree": 0}, "mean_difference": 0.05, "mean_absolute_difference_as_percent_of_the_mean_size": 4.4, "mean_absolute_difference_in_changes_between_members_as_percent_of_their_mean_size": 9.1}}}]}